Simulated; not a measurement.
{"formula": "Y3AuAl3Sn2", "space_group": "P-62m", "property": "Mössbauer parameters", "of": {"nucleus": "119Sn"}, "method": {"name": "r²SCAN", "program": "dft", "known_error": "In our tests its isomer shifts missed 27 measured ones by 0.12 mm/s on average, and its splittings were typically a quarter off, and too large for tin(II)."}, "notes": ["The parameters are for atoms at rest. Velocities are for the γ ray of 23.87 keV. The splitting has the sign of eQVzz, for the excited level's tabulated quadrupole moment Q of −132 mb (Stone, IAEA, INDC(NDS)-0833, 2021).", "The isomer shift is against CaSnO₃ or SnO₂, from the density at the nucleus by a straight line that is fitted to the measured shifts of 27 sites. How well it ranks similar crystals hasn't been tested.", "Spin–orbit coupling is left out, which can move the gradients at and beside Au and Sn. In our tests it moved some heavy elements' by next to nothing, and Bi's in Bi₂Se₃ by over half."], "values": {"sites": {"Sn": {"isomer_shift_mm_per_s": 1.8, "quadrupole_splitting_mm_per_s": 1.31, "Vzz_1e21_V_per_m2": -15.8, "asymmetry": 0, "Vzz_axis": "along c"}}}, "structure": {"cell": {"a": 7.323, "c": 4.351}, "sites": [["Y", "3f", 0.3995, 0, 0], ["Au", "1a", 0, 0, 0], ["Al", "3g", 0.7744, 0, 0.5], ["Sn", "2d", "1/3", "2/3", 0.5]], "relaxed_in": "r²SCAN", "starting_structure": "a calculated one from the Alexandria database"}, "ground_state": {"method": "r²SCAN", "program": "dft", "energy_above_hull_meV_per_atom": 42, "magnetic_order": "none"}, "notes_on_the_results": {"notes": ["By Löwdin's projections, Sn's valence shell holds 1.26 s and 3.07 p electrons, of which the p orbital along the axis of Vzz holds 1.16 electrons, and the two across it 0.95 each on average. These counts move charge from anions to cations, so they compare only between sites with like neighbours, and to about 0.03 electron. In our tests such counts followed large changes of a gradient, but not always those of about 10%. In a few test crystals an s electron was worth about +3.6 mm/s of shift, and a p electron −0.4."]}, "run_times": {"this_property": ["r²SCAN single point with electric field gradients (9 atoms, 2,299 k-points): 25 s on 16 vCPUs (Intel Xeon).", "r²SCAN single point with electric field gradients (9 atoms, 1,215 k-points): 21 s on 4 vCPUs (AMD EPYC).", "r²SCAN single point (9 atoms, 588 k-points): 15 s on 4 vCPUs (AMD EPYC).", "Together these used 9.1 vCPU-minutes."]}}